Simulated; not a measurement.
{"material": "amorphous In₆₃Sn₃₇ oxide", "family": "amorphous oxide semiconductors", "design": {"base": "In", "second": "Sn", "second_percent": 37, "third": null, "third_percent": 0, "fourth": null, "fourth_percent": 0}, "nominal_atomic_percent": {"In": 23.46, "O": 62.76, "Sn": 13.78}, "method": "One cell of this glass, which learned potentials quenched from the melt and DFT then relaxed. One cell's values scatter about the glass's. Springs kept the hot anions from pairing. So fast a quench leaves more disorder than a real glass has, and the composition may really crystallise or unmix. VASP then calculated the cells in r²SCAN+rVV10 at one k-point, without spin. A cell counts as relaxed if no force is over 0.15 eV/Å. A learned potential proposes how the ions follow a strain or a field, and directions in which it slides are pinned. That can leave one cell's modulus a fifth too high. The moduli are Voigt's averages, an upper bound. Neighbours are counted within 1.32 times the cation's usual distance to its three nearest anions, and their means are over the cations. The mean bond length averages each kind of bond's median. The formation energy is from the elements' crystals and molecules, whose runs had their own cutoff and k-meshes, with no correction. The electrons' responses are plain r²SCAN's. The spectrum is of independent electrons on a finer mesh, with the empty bands raised by HSE06's shift. Tauc's line is fitted where α is 30,000 to 200,000 per cm, and no gap is given where it ends well below the cells' lowest transitions. The index is at 633 nm, from ε∞ in a finite field, with that spectrum's dispersion.", "check_against_measurements": {"summary": "Against measurements on dense films and bulk glasses of oxides and oxynitrides, this method's mean error, and its root-mean-square error in a change, were: density 1% low and 5% (45 cases); Young's modulus 18% low and 21% (29 cases); index 1% high and 3% (34 cases); dielectric constant κ 3% low and 37% (76 cases); Tauc gap 13% low and 23% (31 cases, and 1 with no value). Over amorphous materials of all sorts, they were 1% high and 2% for 50 bond lengths, and 1% high and 13% for 53 coordination numbers. No formation energy or thermal conductivity was compared.", "properties": {"density": {"bar": "met", "least_change_taken_as_resolved": "12%"}, "Young's modulus": {"bar": "missed, with an error in a change of 21% (23% among films), against a bar of 11% and 64% for predicting no change", "least_change_taken_as_resolved": "26%"}, "refractive index": {"bar": "missed, with an error in a change of 4.1% among films, against a bar of 3.5% and 19% for predicting no change", "least_change_taken_as_resolved": "7%"}, "dielectric constant κ": {"bar": "missed, with an error in a change of 37% (45% among films), against a bar of 15% and 90% for predicting no change", "least_change_taken_as_resolved": "57%"}, "mean bond length": {"bar": "missed, with an error in a change of 2.7% among films, against a bar of 2% and 22% for predicting no change", "least_change_taken_as_resolved": "4%"}, "mean coordination number": {"bar": "missed, with an error in a change of 13% (15% among films), against a bar of 10% and 69% for predicting no change", "least_change_taken_as_resolved": "17%"}}}, "atoms_in_the_cell": {"In": 24, "O": 64, "Sn": 14}, "density_g_per_cm3": 6.718, "youngs_modulus_gpa": 111.679, "mean_coordination": 5.684, "mean_bond_length_angstrom": 2.121, "formation_energy_ev_per_atom": -1.776, "bulk_modulus_gpa": 108.531, "shear_modulus_gpa": 42.032, "failures": [], "structure_from_the_learned_potential": {"cubic_cell_side_angstrom": 11.064, "positions_angstrom": {"In": [[0.923, 5.783, 3.344], [1.042, 7.169, 6.376], [9.592, 7.854, 9.459], [9.219, 4.807, 4.625], [6.507, 7.225, 6.587], [3.53, 8.062, 4.364], [3.861, 2.377, 10.086], [3.601, 4.428, 4.522], [9.005, 4.727, 0.668], [9.477, 2.664, 7.562], [2.93, 5.51, 0.844], [9.688, 8.4, 4.512], [7.662, 10.214, 7.01], [4.734, 1.028, 5.074], [6.786, 3.325, 2.751], [6.167, 1.009, 0.917], [5.814, 9.303, 9.417], [6.396, 6.38, 2.677], [8.105, 0.995, 4.44], [2.035, 10.84, 3.847], [6.385, 9.372, 4.028], [3.644, 5.218, 8.265], [2.693, 2.393, 1.922], [0.258, 2.511, 4.346]], "O": [[2.219, 0.982, 10.232], [9.689, 9.905, 8.358], [1.991, 3.293, 5.365], [5.558, 9.114, 7.27], [7.601, 3.051, 4.766], [5.625, 7.483, 4.583], [6.422, 1.267, 3.012], [2.498, 6.237, 4.631], [7.369, 7.453, 8.698], [8.058, 4.765, 9.684], [6.895, 8.417, 2.168], [10.919, 3.79, 8.968], [10.792, 0.528, 10.616], [8.79, 1.893, 9.387], [0.435, 1.515, 7.958], [7.327, 6.151, 0.75], [4.508, 9.44, 2.963], [8.442, 10.026, 3.614], [8.343, 0.302, 0.884], [8.595, 9.089, 10.763], [2.125, 3.414, 0.047], [5.179, 5.547, 6.89], [9.606, 1.728, 3.313], [5.761, 1.607, 9.859], [2.639, 9.334, 0.735], [9.947, 7.85, 2.413], [4.519, 2.354, 1.029], [5.152, 7.606, 10.441], [7.296, 3.059, 7.572], [1.335, 6.669, 1.56], [10.635, 6.529, 4.882], [5.262, 4.599, 9.671], [3.742, 9.761, 9.178], [6.491, 11.038, 5.405], [7.972, 8.565, 5.782], [4.35, 6.768, 1.849], [10.77, 4.199, 3.254], [7.345, 3.04, 0.703], [2.972, 7.975, 6.524], [10.394, 2.943, 0.609], [1.012, 0.757, 5.515], [5.587, 10.175, 0.303], [10.577, 10.213, 1.839], [10.761, 7.006, 8.036], [7.698, 5.603, 5.856], [10.3, 6.122, 10.627], [4.749, 3.047, 5.701], [3.685, 0.81, 7.042], [1.016, 1.312, 2.525], [2.485, 5.959, 9.943], [9.178, 0.598, 6.36], [7.211, 10.717, 8.918], [3.611, 10.13, 5.177], [8.167, 4.987, 2.776], [10.211, 3.458, 5.89], [0.435, 8.776, 10.538], [2.643, 4.362, 2.62], [1.633, 8.885, 3.362], [3.365, 1.353, 3.616], [0.063, 9.119, 5.788], [2.954, 3.188, 8.396], [1.742, 5.495, 7.462], [5.53, 4.714, 3.689], [1.528, 10.034, 7.972]], "Sn": [[6.552, 6.154, 10.032], [2.154, 2.09, 6.926], [6.426, 4.07, 6.079], [7.063, 3.054, 9.625], [0.764, 8.578, 1.513], [10.245, 1.138, 1.543], [8.921, 11.002, 9.94], [10.978, 10.727, 6.96], [3.514, 9.785, 7.176], [0.611, 5.626, 9.183], [8.671, 9.303, 1.69], [0.608, 2.345, 10.113], [4.585, 8.667, 1.132], [1.914, 10.058, 9.994]]}}, "structure_relaxed_by_dft": {"cubic_cell_side_angstrom": 11.038, "positions_angstrom": {"In": [[0.916, 5.77, 3.314], [1.037, 7.135, 6.352], [9.549, 7.823, 9.427], [9.199, 4.802, 4.611], [6.496, 7.213, 6.574], [3.517, 8.028, 4.356], [3.88, 2.432, 10.059], [3.585, 4.424, 4.516], [8.995, 4.722, 0.689], [9.465, 2.672, 7.538], [2.938, 5.493, 0.823], [9.671, 8.382, 4.497], [7.658, 10.187, 7.004], [4.726, 1.026, 5.071], [6.765, 3.309, 2.748], [6.152, 0.997, 0.916], [5.801, 9.27, 9.402], [6.371, 6.371, 2.683], [8.094, 0.995, 4.442], [2.033, 10.796, 3.821], [6.355, 9.372, 4.018], [3.613, 5.244, 8.239], [2.705, 2.39, 1.915], [0.265, 2.507, 4.312]], "O": [[2.245, 1.004, 10.228], [9.668, 9.874, 8.324], [1.985, 3.288, 5.339], [5.55, 9.091, 7.257], [7.58, 3.041, 4.761], [5.609, 7.469, 4.573], [6.401, 1.24, 3.017], [2.476, 6.223, 4.631], [7.336, 7.435, 8.692], [8.033, 4.757, 9.659], [6.872, 8.402, 2.165], [10.879, 3.79, 8.949], [10.794, 0.512, 10.576], [8.787, 1.874, 9.358], [0.442, 1.521, 7.942], [7.281, 6.127, 0.755], [4.478, 9.437, 2.958], [8.43, 10.01, 3.606], [8.327, 0.296, 0.879], [8.574, 9.058, 10.739], [2.133, 3.442, 0.04], [5.181, 5.54, 6.908], [9.579, 1.726, 3.291], [5.752, 1.594, 9.834], [2.624, 9.341, 0.749], [9.913, 7.815, 2.394], [4.543, 2.386, 1.041], [5.112, 7.572, 10.423], [7.282, 3.052, 7.562], [1.339, 6.649, 1.529], [10.605, 6.51, 4.862], [5.208, 4.572, 9.676], [3.725, 9.718, 9.174], [6.481, 11.017, 5.413], [7.961, 8.543, 5.766], [4.326, 6.759, 1.869], [10.73, 4.19, 3.214], [7.364, 3.021, 0.711], [2.973, 7.923, 6.548], [10.38, 2.931, 0.59], [1.011, 0.75, 5.487], [5.578, 10.143, 0.307], [10.56, 10.182, 1.837], [10.723, 6.99, 8.007], [7.683, 5.593, 5.847], [10.265, 6.109, 10.61], [4.732, 3.042, 5.704], [3.674, 0.804, 7.032], [1.024, 1.302, 2.498], [2.473, 5.996, 9.91], [9.167, 0.606, 6.348], [7.195, 10.692, 8.909], [3.598, 10.088, 5.172], [8.135, 4.989, 2.778], [10.198, 3.45, 5.86], [0.436, 8.748, 10.494], [2.638, 4.358, 2.613], [1.621, 8.834, 3.353], [3.365, 1.341, 3.605], [0.074, 9.095, 5.767], [2.948, 3.199, 8.366], [1.713, 5.452, 7.427], [5.506, 4.7, 3.686], [1.526, 10.025, 7.954]], "Sn": [[6.511, 6.123, 10.012], [2.154, 2.092, 6.905], [6.409, 4.062, 6.076], [7.072, 3.028, 9.615], [0.758, 8.548, 1.495], [10.227, 1.132, 1.527], [8.916, 10.96, 9.913], [10.96, 10.706, 6.932], [3.504, 9.746, 7.171], [0.604, 5.62, 9.16], [8.647, 9.28, 1.687], [0.622, 2.349, 10.08], [4.554, 8.648, 1.131], [1.901, 10.06, 9.978]]}}, "run_times": ["melt and quench on the learned potential PET-MAD-S 1.6 (with VASP's single points, to correct its pressure), 6 runs (102 atoms): 3,323 to 5,258 s each on 16 vCPUs (AMD EPYC, Intel Xeon).", "r²SCAN+rVV10 relaxation in VASP, 6 runs (102 atoms): 1,134 to 2,876 s each on 16 vCPUs (AMD EPYC, Intel Xeon).", "r²SCAN response to a field in VASP, 4 runs (102 atoms): 2,427 to 4,080 s each on 16 vCPUs (AMD EPYC).", "r²SCAN+rVV10 force constants in VASP, 4 runs (102 atoms): 1,032 to 1,417 s each on 16 vCPUs (AMD EPYC).", "r²SCAN+rVV10 elastic constants in VASP, 6 runs (102 atoms): 1,369 to 2,360 s each on 16 vCPUs (AMD EPYC).", "HSE06 levels in VASP, 4 runs (102 atoms): 212 to 385 s each on 16 vCPUs (AMD EPYC, Intel Xeon).", "r²SCAN optical spectrum in VASP, 4 runs (102 atoms): 1,621 to 2,155 s each on 16 vCPUs (AMD EPYC)."]}